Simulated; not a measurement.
{"formula": "Bi4(P2Se6)3", "space_group": "P2_1/c", "property": "spin–orbit splittings at the band edges", "method": {"name": "r²SCAN with spin–orbit coupling", "program": "dft", "known_error": "In our tests on 11 semiconductors with no atom heavier than tellurium, r²SCAN's split-off energies were typically 5% under the measured ones (in Carrier and Wei, arXiv:cond-mat/0403409), while its gaps are usually too narrow, and its spin splittings have had only one test against measurement (Sakano et al., arXiv:1205.3005)."}, "notes": ["The bands, and so the gap, were made self-consistent with spin–orbit coupling, with no atom moved.", "The crystal has an inversion, which with time reversal keeps every level twofold, so no band's spins are split.", "The remaining notes are on the crystal's structure and ground state.", "Without spin–orbit coupling, the gap in r²SCAN+rVV10 of a compound of Pb, Bi or Po can be far wider than the real one, as it is in PbTe and Bi₂Te₃.", "With spin–orbit coupling a gap in r²SCAN+rVV10 is usually too narrow, so it needn't be nearer the real one than the gap without."], "caution": "The crystal's structure or ground state is in some doubt; see the notes after the results.", "structure": {"cell": {"a": 9.601, "b": 7.463, "c": 22.839, "beta": 113.1}, "sites": [["Bi", "4e", 0.0705, 0.0813, 0.3366], ["Bi", "4e", 0.3872, 0.1848, 0.6474], ["P", "4e", 0.0755, 0.062, 0.1446], ["P", "4e", 0.2456, 0.6583, 0.6863], ["P", "4e", 0.4251, 0.5587, 0.9532], ["Se", "4e", 0.1218, 0.1527, 0.0624], ["Se", "4e", 0.1491, 0.0545, 0.88], ["Se", "4e", 0.1522, 0.2363, 0.7206], ["Se", "4e", 0.1588, 0.6399, 0.1092], ["Se", "4e", 0.2015, 0.5889, 0.9571], ["Se", "4e", 0.2211, 0.7398, 0.2713], ["Se", "4e", 0.4288, 0.1333, 0.3816], ["Se", "4e", 0.4695, 0.5448, 0.7034], ["Se", "4e", 0.4712, 0.1828, 0.0516]], "relaxed_in": "r²SCAN+rVV10", "starting_structure": "a calculated one from the Materials Project"}, "values": {"r²SCAN_gap_without_the_coupling_eV": 1.56, "r²SCAN_gap_with_the_coupling_eV": 1.18, "valence_top_at": "Γ", "conduction_bottom_at": "Γ", "valence_spin_splitting_meV": 0, "valence_spin_splitting_coefficient_α_eV_Å": 0, "conduction_spin_splitting_meV": 0, "conduction_spin_splitting_coefficient_α_eV_Å": 0}, "ground_state": {"method": "r²SCAN+rVV10", "program": "dft", "energy_above_hull_meV_per_atom": 0, "magnetic_order": "none"}, "notes_on_the_results": {"notes": ["Without the coupling, neither edge is a threefold level that lies clear of the other bands, so no split-off energy is given.", "The remaining notes are on the crystal's structure and ground state.", "The ground state's band edges weren't searched for again with spin–orbit coupling, so its gap with that may be too wide."]}, "run_times": {"this_property": ["r²SCAN single point (56 atoms, 9 k-points): 29 s on 4 vCPUs (Intel Xeon 6975P-C).", "r²SCAN single point (56 atoms, 32 k-points): 27 s on 16 vCPUs (AMD EPYC).", "r²SCAN single point with band energies, 2 runs (56 atoms, 9 k-points): 58 s (bands at 38 k-points) and 59 s (bands at 39 k-points) on 16 vCPUs.", "r²SCAN single point with band energies (56 atoms, 9 k-points, bands at 10 k-points): 4 s on one H100 GPU.", "r²SCAN+SOC single point with band energies (56 atoms, 9 k-points, with a search for the band edges over many further k-points): 3.8 min on 16 vCPUs (Intel Xeon).", "Together these used 1.7 vCPU-hours and 4 s of an H100."]}}